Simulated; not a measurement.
{"material": "amorphous SiO₂/largely crystalline HfO₂ with an oxide layer of 75% Sr and 25% In", "family": "dipole layers between amorphous silica and largely crystalline hafnia", "design": {"dopant": "Sr", "codopant": "In", "share": 25}, "added_cations_1e14_per_cm2": {"In": 1.81, "Sr": 5.44}, "method": "Learned potentials made this structure. NEP89 quenched the two films, and PET-MAD relaxed them, and then, with every mass set to 25 u, melted the middle of the stack at 5000 K, held it at 3200 K for 4.5 ps, cooled it to 1400 K in 9 ps and then to 100 K, and relaxed it. r²SCAN at 500 eV (PAW, Γ point, dipole correction) then relaxed it for up to 12 steps, towards 0.12 eV/Å. Atoms tagged 0 stayed where the potentials put them, and those tagged 2 moved as one body. The undoped stacks' and crystalline oxides' values were calculated beforehand in the DFT code, with the same PAW files. A threshold shift is the vacuum step of a blank, which is the same stack with a layer of HfO₂, less this stack's.", "check_against_measurements": "This method missed its check: for six elements, differences between mean shifts were 0.32 V off, where 0.25 was allowed and predicting no change gives 0.44. That supports a large change's direction, and not its size. The other quantities are unchecked. No measured shift was compared for In. Measured with Sr alone, in other stacks: the most negative of five caps of unknown dose (Kirsch et al., Applied Physics Letters, 2008), whose shifts were 0.25 to 0.6 V in size (Sivasubramani et al., VLSI Symposium 2007).", "limits": "There is no silicon channel, gate metal or fixed charge, and the layer was put at the interface by hand. The potentials have no explicit long-range electrostatics. PET-MAD's energies favour large dipoles more than r²SCAN's do, so it probably exaggerates differences between layers. The slab's free faces can set its gap. The melt's height is fixed by an assumed volume for each oxide, which the added thickness mostly repeats.", "note": "This is one small glass. Its step scatters from glass to glass by 0.6 to 1.2 V, depending on the layer, so only the mean of many is a prediction. A state's shares are as the DFT code divides it among the atoms, and another division would give other shares.", "zero_of_the_shifts": "The blank only adds HfO₂ to HfO₂, which should shift nothing, yet its vacuum step lies 0.26 ± 0.05 V from that of the stack with no layer, for an unknown cause. So the zero of these shifts is unsure by about that much, and those from the blank were mostly more negative than the measured ones.", "threshold_shift_of_all_cells_V": {"mean": -1.067, "standard_error": 0.08, "cells": 127, "mean_from_the_stack_with_no_layer": -0.805}, "r2SCAN": {"vacuum_step_hafnia_less_silica_eV": -1.134, "slab_gap_eV": 3.652, "highest_filled_state_shares": {"O": 0.92, "Si": 0.0, "Hf": 0.0, "In": 0.0, "Sr": 0.07}, "lowest_empty_state_shares": {"O": 0.59, "Si": 0.06, "Hf": 0.09, "In": 0.09, "Sr": 0.17}, "threshold_shift_V": 0.386, "largest_force_left_eV_per_angstrom": 0.592, "dopants": {"In": {"effective_coordination_number": 5.09, "oxygen_bond_angstrom": 2.135, "share_of_its_oxygens_on_Si": 0.09, "share_of_its_oxygens_on_Hf": 0.91}, "Sr": {"effective_coordination_number": 4.63, "oxygen_bond_angstrom": 2.491, "share_of_its_oxygens_on_Si": 0.41, "share_of_its_oxygens_on_Hf": 0.64}}, "Si_O_Si_bridges": 45, "oxygens_on_one_Si": 7, "O_O_bonds": 0}, "structure_from_the_learned_potentials": {"cell_angstrom": [10.5, 10.5, 29.0], "elements": "O Si Si O Si Si O O O O O O O O Si Si O Si O O Si O Si O O O O O O O O O Si Si Si Si O Si O O O O O O O O O Si Si Si O O Si O Si Si Si O O Si O Si O O O O O O O O Si O O O O Hf O Hf Hf O O Hf O O Hf O O O O O O O O O Hf O O O O Hf Hf O Hf Hf Hf O O Hf O Hf O O Hf Hf Hf O Hf O Hf Hf O Hf O O O O O O O O O O O O Hf O O Hf O O Hf Hf O O In Sr O Sr Sr O O O In O O O O Sr Sr Sr O", "tags": "00111101010010011110101010000111100000111001111110000100010111100000100121211221211121122222111212121221122221222221121211111112212111122221121211111111111111111", "positions_angstrom": [[3.792, 8.636, 7.746], [7.759, 6.128, 6.014], [9.684, 0.885, 9.514], [6.234, 9.513, 11.842], [0.52, 8.507, 9.192], [2.502, 7.486, 11.669], [2.529, 9.743, 5.817], [3.958, 4.768, 9.804], [0.84, 8.974, 7.621], [9.841, 7.342, 9.117], [9.82, 1.981, 8.149], [0.315, 0.647, 6.129], [1.675, 7.839, 10.26], [5.934, 2.507, 5.723], [5.158, 8.145, 8.488], [7.199, 0.137, 11.157], [8.002, 3.497, 11.895], [3.198, 1.009, 9.2], [6.042, 0.959, 10.385], [5.305, 6.587, 8.105], [9.527, 3.716, 16.17], [7.894, 6.068, 7.624], [4.504, 4.884, 11.298], [7.062, 10.428, 5.677], [6.618, 3.252, 9.601], [6.581, 5.103, 5.565], [7.075, 1.338, 7.875], [5.059, 8.904, 5.44], [7.426, 7.683, 5.604], [5.12, 8.412, 10.053], [3.6, 8.642, 12.07], [8.298, 0.062, 9.94], [7.333, 4.282, 10.626], [0.003, 4.905, 6.152], [1.467, 10.311, 6.902], [2.9, 5.617, 5.946], [6.392, 8.9, 7.745], [5.436, 4.038, 6.031], [4.384, 3.446, 12.066], [6.222, 5.593, 14.496], [9.858, 1.945, 10.75], [0.161, 3.307, 5.999], [8.515, 2.015, 5.826], [6.121, 5.236, 11.246], [3.567, 6.116, 11.868], [4.294, 0.608, 12.147], [2.842, 2.064, 10.442], [9.008, 2.186, 12.129], [6.063, 1.824, 9.021], [7.073, 1.446, 6.257], [10.377, 5.223, 7.751], [4.625, 1.343, 8.455], [3.629, 8.592, 6.111], [8.538, 5.101, 9.901], [6.535, 8.962, 6.106], [9.963, 1.967, 6.529], [4.356, 5.309, 8.37], [2.564, 2.174, 13.32], [9.2, 5.596, 5.431], [3.47, 1.991, 11.99], [3.423, 10.141, 9.99], [4.538, 9.683, 11.136], [0.172, 10.066, 9.696], [1.372, 5.433, 5.478], [4.016, 4.548, 5.359], [2.956, 5.472, 7.572], [5.168, 4.098, 7.646], [2.117, 0.875, 7.976], [1.524, 7.279, 12.926], [3.246, 7.139, 5.539], [9.157, 5.873, 8.604], [7.941, 0.943, 12.364], [4.252, 7.532, 23.641], [8.141, 2.838, 16.129], [0.755, 10.346, 23.596], [5.901, 0.268, 19.598], [4.275, 9.365, 20.087], [0.754, 3.727, 22.106], [4.255, 8.978, 22.119], [0.895, 1.214, 19.659], [6.006, 5.142, 21.624], [2.532, 5.351, 19.536], [7.498, 6.565, 19.574], [4.215, 2.974, 15.954], [4.254, 3.726, 22.108], [1.194, 7.243, 16.268], [2.512, 1.52, 17.643], [6.006, 10.392, 21.634], [0.753, 5.092, 23.581], [7.752, 10.346, 23.595], [7.756, 5.093, 23.581], [2.504, 5.14, 21.625], [7.819, 4.033, 19.889], [9.613, 4.849, 15.068], [2.597, 10.444, 19.447], [7.752, 2.288, 23.637], [1.61, 10.309, 15.105], [7.752, 7.533, 23.639], [4.129, 1.333, 19.584], [6.003, 6.388, 23.211], [1.3, 8.371, 14.708], [4.252, 2.286, 23.639], [0.754, 8.98, 22.121], [0.88, 2.676, 18.272], [7.715, 2.708, 18.304], [2.505, 2.612, 21.824], [9.504, 7.865, 21.829], [7.754, 8.979, 22.12], [9.503, 10.392, 21.639], [5.856, 5.375, 19.54], [6.003, 7.865, 21.828], [2.503, 10.393, 21.636], [9.503, 6.387, 23.211], [9.502, 1.145, 23.22], [2.504, 6.388, 23.211], [9.328, 9.468, 17.84], [9.446, 5.511, 19.398], [0.754, 2.288, 23.635], [9.534, 0.165, 19.515], [6.003, 1.141, 23.218], [3.87, 7.77, 15.311], [7.659, 8.184, 18.305], [9.243, 6.885, 17.864], [4.264, 3.972, 19.977], [0.686, 3.97, 19.912], [9.519, 4.203, 17.784], [6.079, 9.552, 18.076], [9.503, 2.613, 21.825], [4.258, 10.344, 23.593], [7.813, 9.265, 20.03], [4.255, 5.092, 23.581], [4.2, 6.366, 18.934], [6.405, 7.511, 16.794], [0.733, 9.234, 19.89], [4.514, 8.932, 16.8], [9.505, 5.14, 21.623], [6.002, 2.613, 21.824], [7.752, 3.727, 22.106], [2.504, 7.866, 21.829], [0.849, 6.444, 19.382], [4.239, 2.752, 18.064], [2.504, 1.143, 23.218], [7.754, 1.281, 19.771], [0.754, 7.532, 23.64], [3.075, 1.254, 15.362], [9.799, 0.534, 15.458], [4.666, 10.492, 15.72], [5.411, 7.564, 13.459], [6.327, 3.292, 14.411], [9.882, 8.691, 14.652], [9.535, 1.658, 18.054], [6.013, 1.715, 17.997], [0.657, 8.09, 18.043], [2.745, 9.18, 17.852], [0.429, 2.846, 16.114], [2.52, 4.12, 17.981], [5.977, 4.251, 17.906], [4.619, 5.663, 16.303], [8.448, 6.821, 15.406], [1.021, 3.986, 13.853], [9.864, 2.338, 13.435]]}, "structure_after_r2SCAN": {"cell_angstrom": [10.5, 10.5, 29.0], "elements": "O Si Si O Si Si O O O O O O O O Si Si O Si O O Si O Si O O O O O O O O O Si Si Si Si O Si O O O O O O O O O Si Si Si O O Si O Si Si Si O O Si O Si O O O O O O O O Si O O O O Hf O Hf Hf O O Hf O O Hf O O O O O O O O O Hf O O O O Hf Hf O Hf Hf Hf O O Hf O Hf O O Hf Hf Hf O Hf O Hf Hf O Hf O O O O O O O O O O O O Hf O O Hf O O Hf Hf O O In Sr O Sr Sr O O O In O O O O Sr Sr Sr O", "tags": "00111101010010011110101010000111100000111001111110000100010111100000100121211221211121122222111212121221122221222221121211111112212111122221121211111111111111111", "positions_angstrom": [[3.792, 8.636, 7.746], [7.759, 6.128, 6.014], [9.628, 0.884, 9.487], [6.138, 9.64, 11.786], [0.485, 8.522, 9.168], [2.482, 7.483, 11.558], [2.529, 9.743, 5.817], [4.023, 4.794, 9.816], [0.84, 8.974, 7.621], [9.813, 7.355, 9.095], [9.82, 1.981, 8.149], [0.315, 0.647, 6.129], [1.673, 7.869, 10.158], [5.934, 2.507, 5.723], [5.158, 8.145, 8.488], [7.151, 0.234, 11.139], [7.884, 3.501, 11.824], [3.193, 1.039, 9.165], [6.074, 1.196, 10.429], [5.305, 6.587, 8.105], [9.362, 4.045, 15.67], [7.894, 6.068, 7.624], [4.556, 4.98, 11.33], [7.062, 10.428, 5.677], [6.681, 3.358, 9.444], [6.581, 5.103, 5.565], [7.075, 1.338, 7.875], [5.059, 8.904, 5.44], [7.426, 7.683, 5.604], [5.076, 8.437, 10.049], [3.516, 8.679, 12.035], [8.236, 0.066, 9.923], [7.318, 4.338, 10.549], [0.003, 4.905, 6.152], [1.467, 10.311, 6.902], [2.9, 5.617, 5.946], [6.392, 8.9, 7.745], [5.436, 4.038, 6.031], [4.466, 3.452, 11.937], [5.319, 5.505, 13.846], [9.784, 1.98, 10.678], [0.161, 3.307, 5.999], [8.515, 2.015, 5.826], [6.16, 5.346, 11.126], [3.471, 6.14, 11.747], [4.176, 0.682, 12.083], [2.815, 2.15, 10.314], [8.947, 2.253, 12.046], [6.057, 1.913, 8.986], [7.073, 1.446, 6.257], [10.377, 5.223, 7.751], [4.625, 1.343, 8.455], [3.629, 8.592, 6.111], [8.602, 5.122, 9.925], [6.535, 8.962, 6.106], [9.963, 1.967, 6.529], [4.356, 5.309, 8.37], [2.434, 2.419, 13.065], [9.2, 5.596, 5.431], [3.432, 2.103, 11.845], [3.385, 10.172, 9.954], [4.458, 9.721, 11.12], [0.114, 10.072, 9.674], [1.372, 5.433, 5.478], [4.016, 4.548, 5.359], [2.956, 5.472, 7.572], [5.168, 4.098, 7.646], [2.117, 0.875, 7.976], [1.433, 7.278, 12.749], [3.246, 7.139, 5.539], [9.157, 5.873, 8.604], [7.947, 0.972, 12.364], [4.083, 7.969, 23.137], [8.006, 3.126, 15.669], [0.586, 10.784, 23.092], [5.771, 0.61, 19.099], [4.085, 9.758, 19.585], [0.585, 4.164, 21.602], [4.086, 9.415, 21.615], [0.716, 1.636, 19.242], [5.838, 5.579, 21.12], [2.396, 5.766, 19.037], [7.285, 6.976, 18.957], [3.994, 3.22, 15.591], [4.085, 4.163, 21.604], [0.946, 7.54, 15.831], [2.351, 1.857, 17.29], [5.837, 10.828, 21.13], [0.584, 5.529, 23.077], [7.583, 10.783, 23.092], [7.587, 5.53, 23.077], [2.336, 5.577, 21.121], [7.637, 4.46, 19.386], [9.419, 5.112, 14.493], [2.422, 10.879, 18.988], [7.583, 2.725, 23.133], [1.49, 10.578, 14.814], [7.583, 7.97, 23.136], [4.016, 1.72, 19.171], [5.834, 6.825, 22.707], [1.34, 8.656, 14.321], [4.083, 2.723, 23.135], [0.585, 9.417, 21.617], [0.732, 3.071, 17.821], [7.546, 3.101, 17.82], [2.336, 3.049, 21.32], [9.335, 8.302, 21.326], [7.585, 9.416, 21.616], [9.334, 10.829, 21.136], [5.705, 5.759, 19.006], [5.834, 8.302, 21.324], [2.334, 10.83, 21.133], [9.334, 6.824, 22.707], [9.333, 1.582, 22.716], [2.335, 6.825, 22.707], [9.172, 9.902, 17.292], [9.307, 5.891, 18.912], [0.585, 2.725, 23.132], [9.359, 0.577, 19.029], [5.834, 1.578, 22.714], [3.587, 8.038, 14.996], [7.537, 8.589, 17.721], [9.197, 7.333, 17.487], [4.098, 4.396, 19.486], [0.493, 4.404, 19.396], [9.259, 4.657, 17.243], [5.851, 9.769, 17.664], [9.334, 3.05, 21.322], [4.089, 10.781, 23.089], [7.668, 9.684, 19.494], [4.086, 5.529, 23.078], [4.053, 6.752, 18.328], [6.543, 8.041, 15.982], [0.551, 9.663, 19.412], [4.298, 9.208, 16.438], [9.336, 5.577, 21.12], [5.833, 3.05, 21.321], [7.584, 4.164, 21.603], [2.336, 8.303, 21.325], [0.739, 6.85, 18.93], [4.113, 3.091, 17.669], [2.335, 1.58, 22.715], [7.581, 1.699, 19.295], [0.585, 7.97, 23.136], [2.881, 1.534, 15.028], [9.675, 0.769, 15.044], [4.472, 10.763, 15.393], [5.478, 7.786, 13.488], [6.035, 3.335, 14.14], [9.94, 9.037, 14.065], [9.387, 2.099, 17.632], [5.869, 2.023, 17.493], [0.549, 8.498, 17.62], [2.524, 9.543, 17.419], [0.309, 3.263, 15.722], [2.378, 4.495, 17.503], [5.78, 4.573, 17.403], [3.987, 5.755, 15.771], [8.812, 7.268, 15.026], [0.911, 4.331, 13.356], [9.874, 2.508, 13.272]]}, "run_times": ["melt and quench of 2 cells with the learned potential PET-MAD, 64 runs (161 atoms): 3,834 to 8,552 s each on 4 vCPUs (AMD EPYC).", "r²SCAN relaxation, 128 runs (161 atoms): 103 to 1,333 s each on 16 vCPUs (AMD EPYC, Intel Xeon).", "HSE06 single point, 4 runs (161 atoms): 414 to 574 s each on 16 vCPUs (AMD EPYC)."]}